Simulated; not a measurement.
{"formula": "Sr5(AsO4)3Cl", "space_group": "P6_3/m", "property": "lattice thermal conductivity", "of": {"temperature_K": 300}, "method": {"name": "the phonons' Boltzmann equation with three-phonon, four-phonon and isotope scattering, and wave-like tunnelling between branches, on forces from r²SCAN", "program": "The DFT code, phono3py 4.13 and FourPhonon 1.3, with our own scripts for the force constants", "known_error": "In our tests near 300 K, some in PBEsol, crystals that were too anharmonic for this method or had imaginary modes came out at 0.3 to 4 times the measured value."}, "notes": ["The crystal is taken as perfectly ordered, and any mixing of its elements on one kind of site, as in a solid solution, would usually lower the conductivity, and greatly if their masses differ widely.", "An element's sites are numbered in the order in which the structure lists them.", "Wavevectors q are in the reciprocal axes of the conventional cell.", "The remaining notes are on the crystal's structure and ground state.", "The gap in r²SCAN is typically 20 to 30% too narrow, by our tests."], "caution": "Some of these results are doubtful; see the notes after them.", "structure": {"cell": {"a": 10.23, "c": 7.267}, "sites": [["Sr", "4f", "1/3", "2/3", 0.0023], ["Sr", "6h", 0.2519, 0.0001, 0.25], ["As", "6h", 0.4078, 0.3745, 0.25], ["O", "6h", 0.1554, 0.6658, 0.25], ["O", "6h", 0.5285, 0.1279, 0.25], ["O", "12i", 0.0948, 0.3552, 0.5638], ["Cl", "2b", 0, 0, 0]], "relaxed_in": "r²SCAN", "starting_structure": "a calculated one from the Materials Project"}, "values": {"conductivity_W_per_m_K": null}, "ground_state": {"method": "r²SCAN", "program": "dft", "energy_above_hull_meV_per_atom": 0, "magnetic_order": "none"}, "notes_on_the_results": {"notes": ["The conductivity isn't settled, since at 300 K the calculated widths of its phonons are on average 9.4% of their frequencies, and we trust this perturbation theory only up to 8%. Without four-phonon scattering, whose calculated rates are unsure once they are so high, the mean width would be 5.8%. The fitted force constants give no imaginary phonon.", "The solution itself came to 0.85 W/(m K), as a mean over directions. That and the figures below may be far off, and count as no values. In our tests, crystals that were too anharmonic mostly came out at 0.4 to 0.9 times their measured conductivities, but CuI at 4 times. The force constants were fitted to the forces in 34 randomly displaced supercells, with Born charges found by perturbation theory with r²SCAN.", "By direction, the solution came to 0.82 W/(m K) in the plane of a and b, and 0.91 along c.", "The heat capacity is 2.07 MJ/(m³ K). In displacements as large as classical thermal motion's, the cubic forces are 17% of the harmonic ones. The strongest bonds set that figure, which says little of a loosely held atom. Over all the modes, most of which carry little heat, the phonons' widths are on average 9.4% of their frequencies, and would be 5.8% without four-phonon scattering. Four-phonon collisions make 29% of the scattering of those that carry the heat.", "Half of the heat is carried by phonons below 41 cm⁻¹, and nine tenths below 195, in a spectrum that reaches 880 and whose widest gap runs from 462 to 802. Half is carried by free paths of over 4.5 nm, in modes that hold 0.50% of the heat capacity. Half is carried by phonons that are faster than 2.2 km/s, and half by those that live longer than 1.9 ps. These medians follow whichever modes still carry the heat, so more scattering can raise them.", "By frequency, in steps of 50 cm⁻¹ from zero, the shares of the heat are 54, 20, 11, 6, 2, 0, 0 and 3%, with 5% above 400. By branch, counted from the lowest at each wavevector, the first 6 carry 20, 29, 11, 1, 3 and 1%, and the other 120 together 35%.", "These are the 8 modes with the largest shares of the heat on this mesh of 125 wavevectors, each with its number of equivalent wavevectors, its frequency, speed and lifetime, and their joint share: branch 2 at q = (1/5, 0, 0), ×6, 21 cm⁻¹, 2.7 km/s, 15 ps, 15.2%; branch 1 at q = (1/5, 0, 0), ×6, 21 cm⁻¹, 2.7 km/s, 7.3 ps, 7.6%; branch 1 at q = (1/5, 0, 1/5), ×12, 30 cm⁻¹, 2.3 km/s, 4.3 ps, 7.1%; branch 3 at q = (1/5, 0, 0), ×6, 34 cm⁻¹, 4.2 km/s, 2.2 ps, 5.6%; branch 3 at q = (0, 0, 1/5), ×2, 52 cm⁻¹, 5.3 km/s, 2.5 ps, 4.8%; branch 2 at q = (1/5, 1/5, 0), ×6, 36 cm⁻¹, 2.6 km/s, 5.8 ps, 4.6%; branch 2 at q = (1/5, 0, 1/5), ×12, 32 cm⁻¹, 2.5 km/s, 1.9 ps, 3.5%; branch 2 at q = (1/5, 1/5, 1/5), ×12, 41 cm⁻¹, 2.1 km/s, 2.1 ps, 2.2%. The modes nearest Γ also stand for the longer waves that the mesh misses, so their shares, and those of the lowest frequencies, depend on the mesh. The four-phonon rates are sampled at random, so the lifetime and share of a mode that is scattered mostly that way can be far off.", "It would be 26% higher without four-phonon scattering, the same with one isotope of each element, and 1% higher by relaxation times. Tunnelling between modes gives 61% of it, or 0.52 W/(m K), which is left out of the shares of the heat above. Our own correction for the longest sound waves, which phono3py's mesh samples poorly, gives 7% of the conductivity. In grains of 100 nm, whose walls scatter every phonon, it is 0.81 W/(m K), or 95% as much. That includes 0.52 W/(m K) of tunnelling, which was calculated again with the walls' scattering added to the modes' widths. Of the heat in those grains, tunnelling aside, half is carried below 50 cm⁻¹ and nine tenths below 207, and the lowest three branches carry 56%. With tunnelling, the conductivity within such a grain is 0.77 W/(m K) along a, 0.77 along b and 0.89 along c. Tunnelling isn't calculated again for the mean values without four-phonon scattering and with one isotope of each element, but is held at 0.52 W/(m K).", "By the fitted force constants, the lowest optical mode at Γ is 52 cm⁻¹, with 46% of its kinetic energy on O (33% on O3), 44% on Sr (34% on Sr1 and 10% on Sr2) and 11% on As; and the lowest mode of the waves that double the cell, at M, is 38 cm⁻¹, with 51% of its kinetic energy on O (36% on O3 and 12% on O2), 32% on Sr (26% on Sr1) and 12% on Cl. Under 40 cm⁻¹ the fit can be off by tens of cm⁻¹, and can hide a weak instability. A mode can be low because its atoms are heavy, so these shares needn't show which atom is held most loosely.", "At 300 K its phonons are strongly damped. Heat then also shifts their frequencies, which is left out, and can change the value by a third or more.", "A separate calculation of its harmonic spectrum, by frozen waves, found no imaginary mode at its own wavevectors."]}, "run_times": {"this_property": ["Drawing of randomly displaced supercells: 3 s on 4 vCPUs (Intel Xeon).", "r²SCAN single point, 38 runs: from 9 s (168 atoms, 1 k-point) to 41 s (210 atoms, 2 k-points) on 16 vCPUs (AMD EPYC), summing to 16 min.", "r²SCAN DFPT permittivity and Born charges with their ground state (42 atoms, 36 k-points, further k-points of its own for the field's response): 40 s on 16 vCPUs (AMD EPYC).", "phono3py and FourPhonon, phonon Boltzmann transport with three-phonon scattering and randomly sampled four-phonon processes, after a fit of force constants to given forces (42 atoms, 125 three-phonon q-points): 5.7 min on 16 vCPUs (AMD EPYC).", "Together these used 5.9 vCPU-hours."]}}